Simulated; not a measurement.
{"formula": "BPO4", "space_group": "I-4", "property": "relaxed structure and ground state", "method": {"name": "rVV10", "program": "VASP 6.6.1", "in_general": "The crystal is relaxed with density functional theory in VASP, a plane-wave PAW code, using rVV10, a nonlocal van der Waals functional, with spin. DFT starts from a learned potential's guess (PET-MAD or PET-OMat) where that lies near the starting structure, and from the starting structure too where the guess goes far. A few collinear magnetic orders are tried wherever a moment survives, and the relaxation keeps the starting symmetry unless such an order lowers it. All this is at 0 K, for perfectly ordered crystals, without zero-point energy, spin–orbit coupling or a Hubbard U. VASP gives the energies, forces and stresses, and our own optimiser moves the atoms and the cell, with the stress corrected for the finite cutoff."}, "values": {"volume_Å3_per_atom": 10.59, "density_g_per_cm3": 2.76, "formation_energy_eV_per_atom": -2.344, "band_gap_eV": 6.98, "least_direct_gap_eV": 7.29, "magnetic_order": "none"}, "structure": {"cell": {"a": 4.351, "c": 6.713}, "sites": [["B", "2a", 0, 0, 0], ["P", "2c", 0, 0.5, 0.25], ["O", "8g", 0.1462, 0.2407, 0.1229]], "relaxed_in": "rVV10", "starting_structure": "a measured one from the Crystallography Open Database", "before_relaxation": {"space_group": "I-4", "cell": {"a": 4.332, "c": 6.64}, "sites": [["B", "2a", 0, 0, 0], ["P", "2c", 0, 0.5, 0.25], ["O", "8g", 0.138, 0.24, 0.119]]}}, "measured": ["Measured at an unlisted temperature: a = 4.332 Å and c = 6.640 Å (Zeitschrift für Physikalische Chemie, Abteilung B: Chemie der Elementarprozesse, Aufbau der Materie 24, 215, 1934; COD 1010299). Cells that old were often given in kX units, and so may be 0.2% too short. The relaxed volume is 2.0% larger. In the measured cell, the relaxed fractional coordinates put every atom within 0.05 Å of its measured place."], "notes_on_the_results": {"notes": ["Relaxed BPO₄: space group I-4, 6 atoms in the primitive cell, 10.59 Å³ per atom, 2.76 g/cm³", "Neighbours: B has 4 O at 1.48 Å. P has 4 O at 1.55 Å. O has 1 B at 1.48 Å and 1 P at 1.55 Å (B–O–P 130°).", "Formation energy: −2.344 eV per atom, from α-rhombohedral B (space group R-3m), black P (space group Cmce; measured enthalpies start from red P or else from white P, which lies higher) and O₂ molecules.", "Magnetism: no moments survive from a start with parallel spins.", "Band gap (rVV10): 6.98 eV, indirect, from the zone-boundary point k = (0, 0, 1) to Γ. The least direct gap is 7.29 eV, at Γ. Here k is in the reciprocal axes of the conventional cell."]}, "run_times": {"this_calculation": ["VASP, rVV10 single point, 2 runs (6 atoms): 19 s (4×4×4 k-mesh, spin-polarised, light settings) and 22 s (300 k-points) on 16 vCPUs.", "The learned potential PET-OMat, finite-difference Hessian to precondition DFT's relaxation (6 atoms): 10 s on 4 vCPUs (AMD EPYC).", "VASP, rVV10 relaxation (6 atoms, 4×4×4 k-mesh, 3 steps): 59 s on 16 vCPUs (AMD EPYC).", "VASP, rVV10 single point with band energies (6 atoms, 144 k-points, bands at 169 k-points): 44 s on 16 vCPUs (AMD EPYC).", "Together these used 39 vCPU-minutes."]}}